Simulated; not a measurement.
{"formula": "Ba2Mg2As2O", "space_group": "P6_3/mmc", "property": "spin–orbit splittings at the band edges", "method": {"name": "r²SCAN with spin–orbit coupling", "program": "dft", "known_error": "In our tests on 11 semiconductors with no atom heavier than tellurium, r²SCAN's split-off energies were typically 5% under the measured ones (in Carrier and Wei, arXiv:cond-mat/0403409), while its gaps are usually too narrow, and its spin splittings have had only one test against measurement (Sakano et al., arXiv:1205.3005)."}, "notes": ["The bands, and so the gap, were made self-consistent with spin–orbit coupling, with no atom moved.", "The crystal has an inversion, which with time reversal keeps every level twofold, so no band's spins are split.", "The remaining notes are on the crystal's structure and ground state.", "The gap in r²SCAN+rVV10 is typically 20 to 30% too narrow, by our tests."], "caution": "Some of these results are doubtful; see the notes after them.", "values": {"r²SCAN_gap_without_the_coupling_eV": 1.48, "r²SCAN_gap_with_the_coupling_eV": 1.4, "valence_top_at": "Γ", "conduction_bottom_at": "M", "valence_spin_splitting_meV": 0, "valence_spin_splitting_coefficient_α_eV_Å": 0, "conduction_spin_splitting_meV": 0, "conduction_spin_splitting_coefficient_α_eV_Å": 0}, "structure": {"cell": {"a": 4.533, "c": 19.442}, "sites": [["Ba", "2a", 0, 0, 0], ["Ba", "2b", 0, 0, 0.25], ["Mg", "4f", "1/3", "2/3", 0.1472], ["As", "4f", "1/3", "2/3", 0.6104], ["O", "2c", "1/3", "2/3", 0.25]], "relaxed_in": "r²SCAN+rVV10", "starting_structure": "a calculated one from the Open Quantum Materials Database"}, "ground_state": {"method": "r²SCAN+rVV10", "program": "dft", "energy_above_hull_meV_per_atom": 67, "magnetic_order": "none"}, "notes_on_the_results": {"notes": ["Without the coupling, the valence edge at Γ has three levels within 30 meV. With it, the second pair of levels there lies 24 meV lower than the first, and the third 201 meV lower. The closest fit to one threefold level has a split-off energy of 188 meV. That doesn't count as a value, since without the coupling another level lies only 170 meV beyond them, and may be among those pairs.", "Without the coupling, the conduction edge isn't a threefold level that lies clear of the other bands, so it gets no split-off energy."]}, "run_times": {"this_property": ["r²SCAN single point, 2 runs (14 atoms): 11 s (50 k-points) and 14 s (128 k-points) on 4 vCPUs (AMD EPYC).", "r²SCAN single point with band energies (14 atoms, 50 k-points, bands at 44 k-points): 9 s on 16 vCPUs (AMD EPYC).", "r²SCAN single point with band energies (14 atoms, 50 k-points, bands at 19 k-points): 16 s on 4 vCPUs (AMD EPYC).", "r²SCAN+SOC single point with band energies (14 atoms, 50 k-points, with a search for the band edges over many further k-points): 13 s on 16 vCPUs (AMD EPYC).", "Together these used 8.6 vCPU-minutes."]}}